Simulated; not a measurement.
{"formula": "Yb2Ni21B6", "space_group": "Fm-3m", "property": "Bader charges", "method": {"name": "r²SCAN, with Bader's analysis of the density", "program": "our DFT code", "known_error": "In our tests on over 100 crystals, our DFT code's and VASP's mean charges of an element differed by 0.01 e in the median, and by about 0.3 e at most, in perchlorates, where our DFT code's match a calculation with all the electrons."}, "notes": ["Sites are numbered by element in the order of the structure's list, and are given only where an element's atoms differ by 0.05 e or more.", "A Bader charge is not an oxidation state: in a salt it's usually smaller, and in an alloy it also counts how the atoms share the space.", "Our own script averages the atoms' charges, and gives any maximum of the density on a bond between two like atoms of a non-metal or metalloid to those atoms.", "Electrons between the atoms, as in an electride, count as an atom's unless the density has a maximum there.", "The values leave out spin–orbit coupling.", "The remaining notes are on the crystal's structure and ground state.", "r²SCAN binds trivalent Yb too weakly, by about 0.6 eV for each Yb atom beyond its usual error, and divalent YbCl₂ by 0.4, in our tests against measurement. It also puts Yb's filled 4f levels too high, which narrows the gap of a compound of divalent Yb or closes it.", "r²SCAN can give a metal moments that are too large, or that the real one lacks, and can choose the wrong order."], "caution": "The crystal's structure or ground state is in some doubt; see the notes after the results.", "structure": {"cell": {"a": 10.556}, "sites": [["Yb", "8c", 0.25, 0.25, 0.25], ["Ni", "4a", 0, 0, 0], ["Ni", "32f", 0.3876, 0.3876, 0.3876], ["Ni", "48h", 0, 0.1681, 0.1681], ["B", "24e", 0.2712, 0, 0]], "relaxed_in": "r²SCAN", "starting_structure": "a calculated one from the Materials Project"}, "values": {"mean_charges_e": {"Yb": 1.38, "Ni": -0.04, "B": -0.31}, "charges_of_unlike_sites_e": {"Ni1": 0.16, "Ni2": -0.02, "Ni3": -0.08}, "mean_basin_volumes_Å3": {"Yb": 12.7, "Ni": 10.7, "B": 7.3}}, "ground_state": {"method": "r²SCAN", "program": "our DFT code", "energy_above_hull_meV_per_atom": 16, "magnetic_order": "ferromagnetic", "kind_of_order_is_decided_in_this_method": false}, "notes_on_the_results": {"notes": ["The remaining notes are on the crystal's structure and ground state.", "The magnetic order is undecided, since the lowest states are too close to rank with confidence.", "Spin–orbit coupling takes the ground state's density of states at the Fermi level from 0.84 to 1.11 per eV per atom. So large a change may come from a sharp peak, and is then unreliable."]}, "run_times": {"this_property": ["Our DFT code, r²SCAN single point with Bader charges (29 atoms, 8×8×8 k-mesh, spin-polarised): 30 min on 16 vCPUs (Intel Xeon)."]}}